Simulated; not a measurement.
{"material": "amorphous Si₀.₈P₀.₂O₂.₁ on 4H-SiC", "family": "amorphous insulators on GaN and silicon carbide", "design": {"channel": "4H-SiC", "host": "Si", "guest": "P", "share": 0.2, "nitrogen": 0}, "what": "one periodic stack of amorphous Si₀.₈P₀.₂O₂.₁ and 4H-SiC(0001), with two interfaces", "formula": "C120H24O75P6Si144", "method": "Quenched from the melt with the learned potential PET-MAD, and partly relaxed in r²SCAN with the channel's inner planes held. The barriers use this stack's line-up, HSE06 edges for the channel, and dielectric-dependent PBE0 edges for the vibrating glass. The channel is two mirrored halves, whose backs are capped with hydrogen and face each other across a gap.", "check_against_measurements": {"summary": "Barriers for holes were compared with 18 photoemission values from three groups, mostly of simple oxides on GaN. A change of insulator within one group's values was 0.63 eV off, against 1.03 eV for predicting no change, but among the metal oxides alone it was hardly better than predicting no change. Barriers for electrons failed the same check (1.6 eV off, no better than no change), and oxynitrides, the interface's own dipole and the other properties are unchecked.", "properties": {"barrier for holes": {"bar": "missed, with an error in a change of 0.63 eV, where 0.5 was allowed and predicting no change gives 1.03", "least_change_taken_as_resolved": "0.65 eV"}}, "failed": {"barrier for electrons": "an error in a change of 1.63 eV, against a bar of 0.50 and 1.60 for predicting no change"}}, "known_limit": "Against 12 measured cases on GaN and SiC, ten of this method's conduction edges were within about 0.8 eV, as often high as low. MgO's was about 3 eV too low, and that of an oxide of Al and Ti 1.5 eV too high. So a change in the barrier for electrons between insulators was no better than predicting none.", "caveats": ["By our own rule, a cell is partly crystallised if its cations' strongest Bragg peak is over half a perfect crystal's. Glassy ones have 0.15 to 0.4 of it, and some lie between.", "The hybrid's gaps of these glasses can miss those of real films by about 2 eV either way. Silica's is 9.9 eV against a measured 8.9 (Afanas'ev and Stesmans, 2000), and MgO's barriers on GaN are 2.3 eV for holes and 0.1 for electrons, against a measured 1.2 and 2.8 (Supardan and colleagues, 2019)."], "against_photoemission": "This very pair wasn't compared. In the check's SiO₂ on 4H-SiC, the insulator's conduction edge over the channel's valence edge is 0.13 eV above one group's measured value, and the barrier for holes is 0.88 eV above one group's measured value. This design may miss by another amount.", "quench_ps": 13.8, "partly_crystallised": false, "strongest_bragg_peak_of_the_cations": 0.425, "barriers_ev": {"electrons": 4.035, "holes": 2.053}, "r2scan_gap_at_one_k_point_ev": 1.622, "largest_force_left_ev_angstrom": 0.11, "structure_from_learned_potential": {"lattice_angstrom": [[9.228, 5.328, 0.0], [-9.228, 5.328, 0.0], [0.0, 0.0, 43.997]], "sites_fractional": [["Si", 0.9978, 0.4985, 0.6239], ["Si", 0.1678, 0.834, 0.6218], ["Si", 0.0046, 0.0009, 0.6243], ["Si", 0.1711, 0.3362, 0.622], ["Si", 0.3351, 0.6782, 0.6245], ["Si", 0.3352, 0.1691, 0.6214], ["Si", 0.499, 0.4998, 0.6195], ["Si", 0.662, 0.8303, 0.6223], ["Si", 0.5015, 0.0007, 0.6219], ["Si", 0.6703, 0.3325, 0.6234], ["Si", 0.8285, 0.6683, 0.6243], ["Si", 0.8339, 0.1658, 0.6224], ["C", 0.1641, 0.6646, 0.6089], ["C", 0.3345, 0.0032, 0.608], ["C", 0.1679, 0.1681, 0.6085], ["C", 0.3336, 0.5062, 0.6089], ["C", 0.5009, 0.8351, 0.6075], ["C", 0.5032, 0.3333, 0.6082], ["C", 0.665, 0.666, 0.6077], ["C", 0.8348, 0.9984, 0.6102], ["C", 0.6683, 0.1671, 0.6081], ["C", 0.8331, 0.5028, 0.6097], ["C", 0.9984, 0.8326, 0.6096], ["C", 0.0026, 0.3338, 0.6091], ["Si", 0.1659, 0.6657, 0.5659], ["Si", 0.3336, 0.0008, 0.5653], ["Si", 0.1663, 0.1664, 0.5654], ["Si", 0.3329, 0.5019, 0.5656], ["Si", 0.4999, 0.8333, 0.5653], ["Si", 0.5011, 0.3329, 0.5652], ["Si", 0.6665, 0.6665, 0.5651], ["Si", 0.8336, 0.9997, 0.5662], ["Si", 0.6667, 0.1666, 0.5655], ["Si", 0.8335, 0.501, 0.5662], ["Si", 0.9994, 0.8329, 0.5661], ["Si", 0.0008, 0.3337, 0.5657], ["C", 0.1667, 0.5, 0.5515], ["C", 0.3333, 0.8333, 0.5515], ["C", 0.1667, 1.0, 0.5515], ["C", 0.3333, 0.3333, 0.5515], ["C", 0.5, 0.6667, 0.5515], ["C", 0.5, 0.1667, 0.5515], ["C", 0.6667, 0.5, 0.5515], ["C", 0.8333, 0.8333, 0.5515], ["C", 0.6667, 1.0, 0.5515], ["C", 0.8333, 0.3333, 0.5515], ["C", 0.0, 0.6667, 0.5515], ["C", 0.0, 0.1667, 0.5515], ["Si", 0.1667, 0.5, 0.5084], ["Si", 0.3333, 0.8333, 0.5084], ["Si", 0.1667, 1.0, 0.5084], ["Si", 0.3333, 0.3333, 0.5084], ["Si", 0.5, 0.6667, 0.5084], ["Si", 0.5, 0.1667, 0.5084], ["Si", 0.6667, 0.5, 0.5084], ["Si", 0.8333, 0.8333, 0.5084], ["Si", 0.6667, 1.0, 0.5084], ["Si", 0.8333, 0.3333, 0.5084], ["Si", 0.0, 0.6667, 0.5084], ["Si", 0.0, 0.1667, 0.5084], ["C", 0.1667, 0.6667, 0.4941], ["C", 0.3333, 0.0, 0.4941], ["C", 0.1667, 0.1667, 0.4941], ["C", 0.3333, 0.5, 0.4941], ["C", 0.5, 0.8333, 0.4941], ["C", 0.5, 0.3333, 0.4941], ["C", 0.6667, 0.6667, 0.4941], ["C", 0.8333, 0.0, 0.4941], ["C", 0.6667, 0.1667, 0.4941], ["C", 0.8333, 0.5, 0.4941], ["C", 0.0, 0.8333, 0.4941], ["C", 0.0, 0.3333, 0.4941], ["Si", 0.1667, 0.6667, 0.4512], ["Si", 0.3333, 0.0, 0.4512], ["Si", 0.1667, 0.1667, 0.4512], ["Si", 0.3333, 0.5, 0.4512], ["Si", 0.5, 0.8333, 0.4512], ["Si", 0.5, 0.3333, 0.4512], ["Si", 0.6667, 0.6667, 0.4512], ["Si", 0.8333, 0.0, 0.4512], ["Si", 0.6667, 0.1667, 0.4512], ["Si", 0.8333, 0.5, 0.4512], ["Si", 0.0, 0.8333, 0.4512], ["Si", 0.0, 0.3333, 0.4512], ["C", 1.0, 0.5, 0.437], ["C", 0.1667, 0.8333, 0.437], ["C", 0.0, 0.0, 0.437], ["C", 0.1667, 0.3333, 0.437], ["C", 0.3333, 0.6667, 0.437], ["C", 0.3333, 0.1667, 0.437], ["C", 0.5, 0.5, 0.437], ["C", 0.6667, 0.8333, 0.437], ["C", 0.5, 1.0, 0.437], ["C", 0.6667, 0.3333, 0.437], ["C", 0.8333, 0.6667, 0.437], ["C", 0.8333, 0.1667, 0.437], ["Si", 1.0, 0.5, 0.394], ["Si", 0.1667, 0.8333, 0.394], ["Si", 0.0, 0.0, 0.394], ["Si", 0.1667, 0.3333, 0.394], ["Si", 0.3333, 0.6667, 0.394], ["Si", 0.3333, 0.1667, 0.394], ["Si", 0.5, 0.5, 0.394], ["Si", 0.6667, 0.8333, 0.394], ["Si", 0.5, 1.0, 0.394], ["Si", 0.6667, 0.3333, 0.394], ["Si", 0.8333, 0.6667, 0.394], ["Si", 0.8333, 0.1667, 0.394], ["C", 0.1667, 0.6667, 0.3796], ["C", 0.3333, 0.0, 0.3796], ["C", 0.1667, 0.1667, 0.3796], ["C", 0.3333, 0.5, 0.3796], ["C", 0.5, 0.8333, 0.3796], ["C", 0.5, 0.3333, 0.3796], ["C", 0.6667, 0.6667, 0.3796], ["C", 0.8333, 0.0, 0.3796], ["C", 0.6667, 0.1667, 0.3796], ["C", 0.8333, 0.5, 0.3796], ["C", 0.0, 0.8333, 0.3796], ["C", 0.0, 0.3333, 0.3796], ["H", 0.1667, 0.6667, 0.3553], ["H", 0.3333, 0.0, 0.3553], ["H", 0.1667, 0.1667, 0.3553], ["H", 0.3333, 0.5, 0.3553], ["H", 0.5, 0.8333, 0.3553], ["H", 0.5, 0.3333, 0.3553], ["H", 0.6667, 0.6667, 0.3553], ["H", 0.8333, 0.0, 0.3553], ["H", 0.6667, 0.1667, 0.3553], ["H", 0.8333, 0.5, 0.3553], ["H", 0.0, 0.8333, 0.3553], ["H", 0.0, 0.3333, 0.3553], ["Si", 0.9983, 0.4952, 0.998], ["Si", 0.1735, 0.8392, 0.9984], ["Si", 0.9992, 0.0018, 0.002], ["Si", 0.162, 0.3341, 0.9977], ["Si", 0.3371, 0.6779, 0.9976], ["Si", 0.339, 0.1729, 0.9994], ["Si", 0.4997, 0.5004, 0.0014], ["Si", 0.6685, 0.8353, 0.0034], ["Si", 0.504, 0.0056, 0.0022], ["Si", 0.6653, 0.3371, 0.0001], ["Si", 0.8382, 0.6676, 0.999], ["Si", 0.8325, 0.1643, 0.0031], ["C", 0.1656, 0.6672, 0.0122], ["C", 0.3353, 0.0046, 0.0146], ["C", 0.1687, 0.1702, 0.0126], ["C", 0.3311, 0.5045, 0.0118], ["C", 0.5018, 0.836, 0.0152], ["C", 0.5006, 0.3355, 0.0161], ["C", 0.6694, 0.6677, 0.014], ["C", 0.8343, 0.0002, 0.0173], ["C", 0.6695, 0.1718, 0.0146], ["C", 0.8355, 0.5003, 0.0135], ["C", 0.0046, 0.8366, 0.0131], ["C", 0.9993, 0.3326, 0.0146], ["Si", 0.1662, 0.6665, 0.0562], ["Si", 0.3332, 0.0009, 0.0573], ["Si", 0.1675, 0.1678, 0.0568], ["Si", 0.3322, 0.501, 0.0563], ["Si", 0.4995, 0.8331, 0.0578], ["Si", 0.5, 0.3333, 0.0579], ["Si", 0.6675, 0.6664, 0.0573], ["Si", 0.8336, 0.0001, 0.0589], ["Si", 0.6671, 0.168, 0.0577], ["Si", 0.834, 0.5001, 0.0568], ["Si", 0.0012, 0.8336, 0.0568], ["Si", 0.0003, 0.3337, 0.0574], ["C", 0.1667, 0.5, 0.0714], ["C", 0.3333, 0.8333, 0.0714], ["C", 0.1667, 1.0, 0.0714], ["C", 0.3333, 0.3333, 0.0714], ["C", 0.5, 0.6667, 0.0714], ["C", 0.5, 0.1667, 0.0714], ["C", 0.6667, 0.5, 0.0714], ["C", 0.8333, 0.8333, 0.0714], ["C", 0.6667, 1.0, 0.0714], ["C", 0.8333, 0.3333, 0.0714], ["C", 0.0, 0.6667, 0.0714], ["C", 0.0, 0.1667, 0.0714], ["Si", 0.1667, 0.5, 0.1145], ["Si", 0.3333, 0.8333, 0.1145], ["Si", 0.1667, 1.0, 0.1145], ["Si", 0.3333, 0.3333, 0.1145], ["Si", 0.5, 0.6667, 0.1145], ["Si", 0.5, 0.1667, 0.1145], ["Si", 0.6667, 0.5, 0.1145], ["Si", 0.8333, 0.8333, 0.1145], ["Si", 0.6667, 1.0, 0.1145], ["Si", 0.8333, 0.3333, 0.1145], ["Si", 0.0, 0.6667, 0.1145], ["Si", 0.0, 0.1667, 0.1145], ["C", 0.1667, 0.6667, 0.1288], ["C", 0.3333, 0.0, 0.1288], ["C", 0.1667, 0.1667, 0.1288], ["C", 0.3333, 0.5, 0.1288], ["C", 0.5, 0.8333, 0.1288], ["C", 0.5, 0.3333, 0.1288], ["C", 0.6667, 0.6667, 0.1288], ["C", 0.8333, 0.0, 0.1288], ["C", 0.6667, 0.1667, 0.1288], ["C", 0.8333, 0.5, 0.1288], ["C", 0.0, 0.8333, 0.1288], ["C", 0.0, 0.3333, 0.1288], ["Si", 0.1667, 0.6667, 0.1717], ["Si", 0.3333, 0.0, 0.1717], ["Si", 0.1667, 0.1667, 0.1717], ["Si", 0.3333, 0.5, 0.1717], ["Si", 0.5, 0.8333, 0.1717], ["Si", 0.5, 0.3333, 0.1717], ["Si", 0.6667, 0.6667, 0.1717], ["Si", 0.8333, 0.0, 0.1717], ["Si", 0.6667, 0.1667, 0.1717], ["Si", 0.8333, 0.5, 0.1717], ["Si", 0.0, 0.8333, 0.1717], ["Si", 0.0, 0.3333, 0.1717], ["C", 1.0, 0.5, 0.1859], ["C", 0.1667, 0.8333, 0.1859], ["C", 0.0, 0.0, 0.1859], ["C", 0.1667, 0.3333, 0.1859], ["C", 0.3333, 0.6667, 0.1859], ["C", 0.3333, 0.1667, 0.1859], ["C", 0.5, 0.5, 0.1859], ["C", 0.6667, 0.8333, 0.1859], ["C", 0.5, 1.0, 0.1859], ["C", 0.6667, 0.3333, 0.1859], ["C", 0.8333, 0.6667, 0.1859], ["C", 0.8333, 0.1667, 0.1859], ["Si", 1.0, 0.5, 0.2289], ["Si", 0.1667, 0.8333, 0.2289], ["Si", 0.0, 0.0, 0.2289], ["Si", 0.1667, 0.3333, 0.2289], ["Si", 0.3333, 0.6667, 0.2289], ["Si", 0.3333, 0.1667, 0.2289], ["Si", 0.5, 0.5, 0.2289], ["Si", 0.6667, 0.8333, 0.2289], ["Si", 0.5, 1.0, 0.2289], ["Si", 0.6667, 0.3333, 0.2289], ["Si", 0.8333, 0.6667, 0.2289], ["Si", 0.8333, 0.1667, 0.2289], ["C", 0.1667, 0.6667, 0.2432], ["C", 0.3333, 0.0, 0.2432], ["C", 0.1667, 0.1667, 0.2432], ["C", 0.3333, 0.5, 0.2432], ["C", 0.5, 0.8333, 0.2432], ["C", 0.5, 0.3333, 0.2432], ["C", 0.6667, 0.6667, 0.2432], ["C", 0.8333, 0.0, 0.2432], ["C", 0.6667, 0.1667, 0.2432], ["C", 0.8333, 0.5, 0.2432], ["C", 0.0, 0.8333, 0.2432], ["C", 0.0, 0.3333, 0.2432], ["H", 0.1667, 0.6667, 0.2676], ["H", 0.3333, 0.0, 0.2676], ["H", 0.1667, 0.1667, 0.2676], ["H", 0.3333, 0.5, 0.2676], ["H", 0.5, 0.8333, 0.2676], ["H", 0.5, 0.3333, 0.2676], ["H", 0.6667, 0.6667, 0.2676], ["H", 0.8333, 0.0, 0.2676], ["H", 0.6667, 0.1667, 0.2676], ["H", 0.8333, 0.5, 0.2676], ["H", 0.0, 0.8333, 0.2676], ["H", 0.0, 0.3333, 0.2676], ["O", 0.3384, 0.5795, 0.7189], ["O", 0.674, 0.0795, 0.8879], ["Si", 0.7888, 0.8966, 0.7822], ["Si", 0.9374, 0.3466, 0.7395], ["O", 0.4387, 0.9348, 0.7872], ["Si", 0.2827, 0.7185, 0.8519], ["O", 0.4972, 0.4824, 0.965], ["O", 0.8171, 0.9908, 0.9191], ["O", 0.4777, 0.5082, 0.7581], ["O", 0.1026, 0.1402, 0.8235], ["O", 0.9398, 0.9888, 0.7643], ["O", 0.8241, 0.1311, 0.9655], ["O", 0.6128, 0.3713, 0.8537], ["O", 0.9715, 0.4674, 0.6609], ["Si", 0.8299, 0.3191, 0.6748], ["O", 0.3496, 0.9973, 0.7009], ["O", 0.4886, 0.9872, 0.6583], ["O", 0.4776, 0.4749, 0.6572], ["O", 0.6482, 0.806, 0.6589], ["O", 0.7243, 0.7305, 0.7705], ["Si", 0.6255, 0.556, 0.7772], ["P", 0.8563, 0.6878, 0.9262], ["O", 0.3998, 0.9333, 0.9133], ["Si", 0.2231, 0.6226, 0.7308], ["Si", 0.8393, 0.1185, 0.8944], ["O", 0.3625, 0.1966, 0.8184], ["O", 0.1464, 0.7392, 0.8626], ["O", 0.9362, 0.2689, 0.9131], ["Si", 0.4539, 0.5292, 0.7233], ["O", 0.2326, 0.7507, 0.7083], ["Si", 0.5056, 0.3472, 0.9489], ["O", 0.3623, 0.1991, 0.9622], ["O", 0.5068, 0.8886, 0.7338], ["O", 0.8426, 0.5582, 0.9107], ["O", 0.8037, 0.6776, 0.6613], ["Si", 0.0084, 0.9676, 0.6972], ["Si", 0.6854, 0.295, 0.7752], ["O", 0.3534, 0.7231, 0.961], ["O", 0.3404, 0.2021, 0.6599], ["O", 0.3716, 0.3638, 0.7057], ["Si", 0.0368, 0.7626, 0.8403], ["O", 0.9136, 0.0859, 0.8661], ["Si", 0.5747, 0.5598, 0.9031], ["P", 0.5526, 0.9764, 0.7618], ["O", 0.5203, 0.3908, 0.9137], ["O", 0.6859, 0.9697, 0.7767], ["Si", 0.067, 0.141, 0.752], ["O", 0.465, 0.0933, 0.86], ["Si", 0.0521, 0.3863, 0.9374], ["O", 0.3396, 0.7149, 0.6606], ["O", 0.3019, 0.3986, 0.8125], ["O", 0.8287, 0.9199, 0.818], ["Si", 0.3614, 0.8747, 0.9477], ["Si", 0.4985, 0.9903, 0.882], ["Si", 0.2189, 0.8932, 0.7233], ["O", 0.6242, 0.2347, 0.8088], ["Si", 0.2536, 0.8029, 0.7879], ["O", 0.6187, 0.5474, 0.8132], ["P", 0.3452, 0.3408, 0.6718], ["O", 0.2132, 0.1962, 0.7729], ["O", 0.6906, 0.8597, 0.9657], ["O", 0.1803, 0.5127, 0.9171], ["O", 0.2101, 0.8578, 0.9616], ["O", 0.8712, 0.621, 0.839], ["O", 0.2262, 0.9006, 0.7589], ["O", 0.2053, 0.3386, 0.6605], ["O", 0.8352, 0.8787, 0.7026], ["O", 0.8239, 0.2902, 0.7106], ["O", 0.6895, 0.3259, 0.6606], ["P", 0.2505, 0.2456, 0.8079], ["O", 0.289, 0.7194, 0.8163], ["O", 0.5018, 0.0037, 0.9655], ["O", 0.6433, 0.3375, 0.9633], ["O", 0.1129, 0.8005, 0.8068], ["O", 0.6973, 0.6762, 0.9255], ["O", 0.6433, 0.611, 0.8698], ["O", 0.8349, 0.1816, 0.6592], ["O", 0.2287, 0.6697, 0.7648], ["O", 0.8556, 0.6637, 0.9632], ["O", 0.4328, 0.5821, 0.9043], ["O", 0.6048, 0.6263, 0.7059], ["Si", 0.6972, 0.5414, 0.8443], ["Si", 0.9651, 0.008, 0.841], ["O", 0.0277, 0.0086, 0.661], ["O", 0.9668, 0.0022, 0.9646], ["O", 0.9703, 0.8368, 0.9193], ["O", 0.0098, 0.254, 0.7508], ["Si", 0.5132, 0.223, 0.8356], ["P", 0.8262, 0.9941, 0.953], ["P", 0.2729, 0.4852, 0.8924], ["O", 0.258, 0.563, 0.8641], ["O", 0.0169, 0.8975, 0.8522], ["O", 0.1328, 0.3255, 0.9608], ["O", 0.992, 0.4646, 0.961], ["Si", 0.7205, 0.7434, 0.6827], ["O", 0.6633, 0.4312, 0.7658], ["O", 0.1903, 0.8437, 0.6578], ["O", 0.6097, 0.1434, 0.7551], ["Si", 0.3372, 0.8659, 0.6765], ["O", 0.2276, 0.3323, 0.8882], ["O", 0.0632, 0.4915, 0.7247], ["O", 0.857, 0.361, 0.7692], ["O", 0.0951, 0.1164, 0.7167], ["O", 0.4417, 0.839, 0.8647], ["O", 0.0649, 0.8639, 0.71]]}, "structure_after_r2scan": {"lattice_angstrom": [[9.228, 5.328, 0.0], [-9.228, 5.328, 0.0], [0.0, 0.0, 43.997]], "sites_fractional": [["Si", 0.9964, 0.4964, 0.6242], ["Si", 0.1668, 0.8324, 0.622], ["Si", 0.0031, 0.9989, 0.6243], ["Si", 0.1698, 0.3341, 0.6221], ["Si", 0.3341, 0.6756, 0.6244], ["Si", 0.3341, 0.167, 0.6214], ["Si", 0.4982, 0.4983, 0.6196], ["Si", 0.6612, 0.8288, 0.6224], ["Si", 0.5001, 0.9986, 0.6221], ["Si", 0.669, 0.3309, 0.6232], ["Si", 0.8274, 0.6665, 0.6243], ["Si", 0.8323, 0.1639, 0.6225], ["C", 0.1629, 0.6628, 0.609], ["C", 0.3334, 0.0016, 0.608], ["C", 0.1666, 0.1662, 0.6085], ["C", 0.3326, 0.5043, 0.6089], ["C", 0.5002, 0.8336, 0.6076], ["C", 0.5023, 0.3318, 0.6081], ["C", 0.6641, 0.6646, 0.6077], ["C", 0.8337, 0.9971, 0.6102], ["C", 0.6667, 0.1652, 0.6081], ["C", 0.8324, 0.5016, 0.6096], ["C", 0.9978, 0.8312, 0.6097], ["C", 0.0018, 0.332, 0.6092], ["Si", 0.1655, 0.6652, 0.5661], ["Si", 0.3335, 0.0007, 0.5654], ["Si", 0.1661, 0.166, 0.5655], ["Si", 0.3327, 0.5017, 0.5657], ["Si", 0.4999, 0.8331, 0.5654], ["Si", 0.5011, 0.3326, 0.5653], ["Si", 0.6663, 0.6662, 0.5652], ["Si", 0.8334, 0.9994, 0.5663], ["Si", 0.6663, 0.1661, 0.5656], ["Si", 0.8334, 0.5009, 0.5663], ["Si", 0.9992, 0.8325, 0.5662], ["Si", 0.0009, 0.3334, 0.5659], ["C", 0.1667, 0.5, 0.5515], ["C", 0.3333, 0.8333, 0.5515], ["C", 0.1667, 1.0, 0.5515], ["C", 0.3333, 0.3333, 0.5515], ["C", 0.5, 0.6667, 0.5515], ["C", 0.5, 0.1667, 0.5515], ["C", 0.6667, 0.5, 0.5515], ["C", 0.8333, 0.8333, 0.5515], ["C", 0.6667, 1.0, 0.5515], ["C", 0.8333, 0.3333, 0.5515], ["C", 0.0, 0.6667, 0.5515], ["C", 0.0, 0.1667, 0.5515], ["Si", 0.1667, 0.5, 0.5084], ["Si", 0.3333, 0.8333, 0.5084], ["Si", 0.1667, 1.0, 0.5084], ["Si", 0.3333, 0.3333, 0.5084], ["Si", 0.5, 0.6667, 0.5084], ["Si", 0.5, 0.1667, 0.5084], ["Si", 0.6667, 0.5, 0.5084], ["Si", 0.8333, 0.8333, 0.5084], ["Si", 0.6667, 1.0, 0.5084], ["Si", 0.8333, 0.3333, 0.5084], ["Si", 0.0, 0.6667, 0.5084], ["Si", 0.0, 0.1667, 0.5084], ["C", 0.1667, 0.6667, 0.4941], ["C", 0.3333, 0.0, 0.4941], ["C", 0.1667, 0.1667, 0.4941], ["C", 0.3333, 0.5, 0.4941], ["C", 0.5, 0.8333, 0.4941], ["C", 0.5, 0.3333, 0.4941], ["C", 0.6667, 0.6667, 0.4941], ["C", 0.8333, 0.0, 0.4941], ["C", 0.6667, 0.1667, 0.4941], ["C", 0.8333, 0.5, 0.4941], ["C", 0.0, 0.8333, 0.4941], ["C", 0.0, 0.3333, 0.4941], ["Si", 0.1667, 0.6667, 0.4512], ["Si", 0.3333, 0.0, 0.4512], ["Si", 0.1667, 0.1667, 0.4512], ["Si", 0.3333, 0.5, 0.4512], ["Si", 0.5, 0.8333, 0.4512], ["Si", 0.5, 0.3333, 0.4512], ["Si", 0.6667, 0.6667, 0.4512], ["Si", 0.8333, 0.0, 0.4512], ["Si", 0.6667, 0.1667, 0.4512], ["Si", 0.8333, 0.5, 0.4512], ["Si", 0.0, 0.8333, 0.4512], ["Si", 0.0, 0.3333, 0.4512], ["C", 1.0, 0.5, 0.437], ["C", 0.1667, 0.8333, 0.437], ["C", 0.0, 0.0, 0.437], ["C", 0.1667, 0.3333, 0.437], ["C", 0.3333, 0.6667, 0.437], ["C", 0.3333, 0.1667, 0.437], ["C", 0.5, 0.5, 0.437], ["C", 0.6667, 0.8333, 0.437], ["C", 0.5, 1.0, 0.437], ["C", 0.6667, 0.3333, 0.437], ["C", 0.8333, 0.6667, 0.437], ["C", 0.8333, 0.1667, 0.437], ["Si", 1.0, 0.5, 0.394], ["Si", 0.1667, 0.8333, 0.394], ["Si", 0.0, 0.0, 0.394], ["Si", 0.1667, 0.3333, 0.394], ["Si", 0.3333, 0.6667, 0.394], ["Si", 0.3333, 0.1667, 0.394], ["Si", 0.5, 0.5, 0.394], ["Si", 0.6667, 0.8333, 0.394], ["Si", 0.5, 1.0, 0.394], ["Si", 0.6667, 0.3333, 0.394], ["Si", 0.8333, 0.6667, 0.394], ["Si", 0.8333, 0.1667, 0.394], ["C", 0.1667, 0.6667, 0.3796], ["C", 0.3333, 0.0, 0.3796], ["C", 0.1667, 0.1667, 0.3796], ["C", 0.3333, 0.5, 0.3796], ["C", 0.5, 0.8333, 0.3796], ["C", 0.5, 0.3333, 0.3796], ["C", 0.6667, 0.6667, 0.3796], ["C", 0.8333, 0.0, 0.3796], ["C", 0.6667, 0.1667, 0.3796], ["C", 0.8333, 0.5, 0.3796], ["C", 0.0, 0.8333, 0.3796], ["C", 0.0, 0.3333, 0.3796], ["H", 0.1667, 0.6667, 0.3553], ["H", 0.3333, 0.0, 0.3553], ["H", 0.1667, 0.1667, 0.3553], ["H", 0.3333, 0.5, 0.3553], ["H", 0.5, 0.8333, 0.3553], ["H", 0.5, 0.3333, 0.3553], ["H", 0.6667, 0.6667, 0.3553], ["H", 0.8333, 0.0, 0.3553], ["H", 0.6667, 0.1667, 0.3553], ["H", 0.8333, 0.5, 0.3553], ["H", 0.0, 0.8333, 0.3553], ["H", 0.0, 0.3333, 0.3553], ["Si", 0.9957, 0.4923, 0.9979], ["Si", 0.1709, 0.8358, 0.9985], ["Si", 0.9973, 0.999, 0.0019], ["Si", 0.1596, 0.3311, 0.9977], ["Si", 0.3347, 0.6741, 0.9978], ["Si", 0.3364, 0.1694, 0.9996], ["Si", 0.4976, 0.4975, 0.0011], ["Si", 0.6661, 0.8322, 0.0035], ["Si", 0.5012, 0.0024, 0.0019], ["Si", 0.6631, 0.3344, 0.0001], ["Si", 0.8351, 0.6645, 0.9987], ["Si", 0.8304, 0.1617, 0.0031], ["C", 0.1632, 0.6641, 0.0124], ["C", 0.3332, 0.0019, 0.0147], ["C", 0.1665, 0.1675, 0.0126], ["C", 0.3295, 0.5017, 0.0117], ["C", 0.5, 0.8337, 0.0152], ["C", 0.4987, 0.3332, 0.0161], ["C", 0.667, 0.6649, 0.014], ["C", 0.8326, 0.9979, 0.0172], ["C", 0.6672, 0.169, 0.0144], ["C", 0.8335, 0.4982, 0.0133], ["C", 0.002, 0.8336, 0.0129], ["C", 0.9972, 0.3301, 0.0146], ["Si", 0.1656, 0.6658, 0.0561], ["Si", 0.3329, 0.0005, 0.0572], ["Si", 0.167, 0.1672, 0.0566], ["Si", 0.3318, 0.5004, 0.0561], ["Si", 0.4993, 0.8327, 0.0576], ["Si", 0.4997, 0.3329, 0.0578], ["Si", 0.6669, 0.6658, 0.0572], ["Si", 0.8333, 0.9997, 0.0588], ["Si", 0.6666, 0.1675, 0.0575], ["Si", 0.8336, 0.4995, 0.0566], ["Si", 0.0009, 0.8331, 0.0567], ["Si", 0.9998, 0.3331, 0.0572], ["C", 0.1667, 0.5, 0.0714], ["C", 0.3333, 0.8333, 0.0714], ["C", 0.1667, 1.0, 0.0714], ["C", 0.3333, 0.3333, 0.0714], ["C", 0.5, 0.6667, 0.0714], ["C", 0.5, 0.1667, 0.0714], ["C", 0.6667, 0.5, 0.0714], ["C", 0.8333, 0.8333, 0.0714], ["C", 0.6667, 1.0, 0.0714], ["C", 0.8333, 0.3333, 0.0714], ["C", 0.0, 0.6667, 0.0714], ["C", 0.0, 0.1667, 0.0714], ["Si", 0.1667, 0.5, 0.1145], ["Si", 0.3333, 0.8333, 0.1145], ["Si", 0.1667, 1.0, 0.1145], ["Si", 0.3333, 0.3333, 0.1145], ["Si", 0.5, 0.6667, 0.1145], ["Si", 0.5, 0.1667, 0.1145], ["Si", 0.6667, 0.5, 0.1145], ["Si", 0.8333, 0.8333, 0.1145], ["Si", 0.6667, 1.0, 0.1145], ["Si", 0.8333, 0.3333, 0.1145], ["Si", 0.0, 0.6667, 0.1145], ["Si", 0.0, 0.1667, 0.1145], ["C", 0.1667, 0.6667, 0.1288], ["C", 0.3333, 0.0, 0.1288], ["C", 0.1667, 0.1667, 0.1288], ["C", 0.3333, 0.5, 0.1288], ["C", 0.5, 0.8333, 0.1288], ["C", 0.5, 0.3333, 0.1288], ["C", 0.6667, 0.6667, 0.1288], ["C", 0.8333, 0.0, 0.1288], ["C", 0.6667, 0.1667, 0.1288], ["C", 0.8333, 0.5, 0.1288], ["C", 0.0, 0.8333, 0.1288], ["C", 0.0, 0.3333, 0.1288], ["Si", 0.1667, 0.6667, 0.1717], ["Si", 0.3333, 0.0, 0.1717], ["Si", 0.1667, 0.1667, 0.1717], ["Si", 0.3333, 0.5, 0.1717], ["Si", 0.5, 0.8333, 0.1717], ["Si", 0.5, 0.3333, 0.1717], ["Si", 0.6667, 0.6667, 0.1717], ["Si", 0.8333, 0.0, 0.1717], ["Si", 0.6667, 0.1667, 0.1717], ["Si", 0.8333, 0.5, 0.1717], ["Si", 0.0, 0.8333, 0.1717], ["Si", 0.0, 0.3333, 0.1717], ["C", 1.0, 0.5, 0.1859], ["C", 0.1667, 0.8333, 0.1859], ["C", 0.0, 0.0, 0.1859], ["C", 0.1667, 0.3333, 0.1859], ["C", 0.3333, 0.6667, 0.1859], ["C", 0.3333, 0.1667, 0.1859], ["C", 0.5, 0.5, 0.1859], ["C", 0.6667, 0.8333, 0.1859], ["C", 0.5, 1.0, 0.1859], ["C", 0.6667, 0.3333, 0.1859], ["C", 0.8333, 0.6667, 0.1859], ["C", 0.8333, 0.1667, 0.1859], ["Si", 1.0, 0.5, 0.2289], ["Si", 0.1667, 0.8333, 0.2289], ["Si", 0.0, 0.0, 0.2289], ["Si", 0.1667, 0.3333, 0.2289], ["Si", 0.3333, 0.6667, 0.2289], ["Si", 0.3333, 0.1667, 0.2289], ["Si", 0.5, 0.5, 0.2289], ["Si", 0.6667, 0.8333, 0.2289], ["Si", 0.5, 1.0, 0.2289], ["Si", 0.6667, 0.3333, 0.2289], ["Si", 0.8333, 0.6667, 0.2289], ["Si", 0.8333, 0.1667, 0.2289], ["C", 0.1667, 0.6667, 0.2432], ["C", 0.3333, 0.0, 0.2432], ["C", 0.1667, 0.1667, 0.2432], ["C", 0.3333, 0.5, 0.2432], ["C", 0.5, 0.8333, 0.2432], ["C", 0.5, 0.3333, 0.2432], ["C", 0.6667, 0.6667, 0.2432], ["C", 0.8333, 0.0, 0.2432], ["C", 0.6667, 0.1667, 0.2432], ["C", 0.8333, 0.5, 0.2432], ["C", 0.0, 0.8333, 0.2432], ["C", 0.0, 0.3333, 0.2432], ["H", 0.1667, 0.6667, 0.2676], ["H", 0.3333, 0.0, 0.2676], ["H", 0.1667, 0.1667, 0.2676], ["H", 0.3333, 0.5, 0.2676], ["H", 0.5, 0.8333, 0.2676], ["H", 0.5, 0.3333, 0.2676], ["H", 0.6667, 0.6667, 0.2676], ["H", 0.8333, 0.0, 0.2676], ["H", 0.6667, 0.1667, 0.2676], ["H", 0.8333, 0.5, 0.2676], ["H", 0.0, 0.8333, 0.2676], ["H", 0.0, 0.3333, 0.2676], ["O", 0.329, 0.5659, 0.7186], ["O", 0.6657, 0.0674, 0.8879], ["Si", 0.7844, 0.8745, 0.7823], ["Si", 0.9258, 0.3329, 0.7396], ["O", 0.4311, 0.9144, 0.7865], ["Si", 0.2754, 0.703, 0.852], ["O", 0.4929, 0.4753, 0.9647], ["O", 0.8126, 0.9831, 0.9193], ["O", 0.4745, 0.5023, 0.758], ["O", 0.0928, 0.1251, 0.8237], ["O", 0.9335, 0.9722, 0.7641], ["O", 0.8206, 0.1255, 0.9654], ["O", 0.6121, 0.3499, 0.8535], ["O", 0.9687, 0.4634, 0.6611], ["Si", 0.8258, 0.3159, 0.6749], ["O", 0.3488, 0.9846, 0.7024], ["O", 0.4846, 0.9828, 0.6584], ["O", 0.476, 0.4716, 0.6572], ["O", 0.6471, 0.8041, 0.659], ["O", 0.7292, 0.709, 0.771], ["Si", 0.6203, 0.5345, 0.7764], ["P", 0.8463, 0.6763, 0.9254], ["O", 0.3932, 0.9204, 0.913], ["Si", 0.2138, 0.6091, 0.7307], ["Si", 0.832, 0.1083, 0.8942], ["O", 0.3522, 0.1826, 0.8188], ["O", 0.1419, 0.727, 0.863], ["O", 0.9276, 0.2589, 0.9132], ["Si", 0.4504, 0.5238, 0.7233], ["O", 0.2211, 0.7361, 0.7082], ["Si", 0.5004, 0.3394, 0.9489], ["O", 0.358, 0.1925, 0.9624], ["O", 0.4966, 0.8621, 0.7335], ["O", 0.8303, 0.5435, 0.9111], ["O", 0.8006, 0.6738, 0.6613], ["Si", 0.0057, 0.9621, 0.6972], ["Si", 0.6711, 0.2708, 0.7739], ["O", 0.3491, 0.7164, 0.9611], ["O", 0.3394, 0.1988, 0.6599], ["O", 0.3716, 0.3578, 0.7057], ["Si", 0.0307, 0.7495, 0.841], ["O", 0.9028, 0.0707, 0.8659], ["Si", 0.5642, 0.5451, 0.9022], ["P", 0.5448, 0.9505, 0.7614], ["O", 0.5107, 0.3777, 0.9135], ["O", 0.6739, 0.938, 0.7766], ["Si", 0.0567, 0.1276, 0.7523], ["O", 0.4535, 0.0728, 0.859], ["Si", 0.0446, 0.378, 0.9375], ["O", 0.3375, 0.71, 0.6607], ["O", 0.2926, 0.385, 0.8135], ["O", 0.8235, 0.9007, 0.8181], ["Si", 0.3561, 0.8667, 0.9476], ["Si", 0.4903, 0.9745, 0.8816], ["Si", 0.2132, 0.8804, 0.7238], ["O", 0.6065, 0.2114, 0.8072], ["Si", 0.2446, 0.7868, 0.7881], ["O", 0.6138, 0.5171, 0.8122], ["P", 0.3443, 0.3376, 0.6717], ["O", 0.2029, 0.1866, 0.7734], ["O", 0.6887, 0.8541, 0.9657], ["O", 0.172, 0.5027, 0.9168], ["O", 0.2064, 0.8523, 0.9617], ["O", 0.8655, 0.6074, 0.8402], ["O", 0.2182, 0.8862, 0.7593], ["O", 0.2047, 0.3362, 0.6607], ["O", 0.8327, 0.8721, 0.7029], ["O", 0.8135, 0.286, 0.7106], ["O", 0.6867, 0.3236, 0.6604], ["P", 0.2404, 0.2322, 0.8085], ["O", 0.2813, 0.7044, 0.8164], ["O", 0.496, 0.9972, 0.9651], ["O", 0.639, 0.332, 0.9632], ["O", 0.1052, 0.7858, 0.8073], ["O", 0.6878, 0.6659, 0.9237], ["O", 0.6263, 0.5866, 0.8682], ["O", 0.8316, 0.1789, 0.6594], ["O", 0.2156, 0.6526, 0.7648], ["O", 0.8466, 0.659, 0.9628], ["O", 0.4219, 0.5667, 0.9037], ["O", 0.6, 0.622, 0.7056], ["Si", 0.6908, 0.5203, 0.8442], ["Si", 0.9574, 0.9924, 0.8415], ["O", 0.0236, 0.0042, 0.6611], ["O", 0.9642, 0.9974, 0.9644], ["O", 0.96, 0.8241, 0.9179], ["O", 0.9899, 0.2326, 0.7506], ["Si", 0.5033, 0.2049, 0.8351], ["P", 0.8235, 0.989, 0.9531], ["P", 0.2616, 0.47, 0.8922], ["O", 0.2465, 0.5453, 0.8637], ["O", 0.0124, 0.885, 0.853], ["O", 0.1272, 0.3196, 0.9609], ["O", 0.9869, 0.4584, 0.961], ["Si", 0.7175, 0.7393, 0.6826], ["O", 0.6427, 0.4018, 0.763], ["O", 0.1898, 0.8412, 0.658], ["O", 0.6083, 0.1181, 0.7543], ["Si", 0.3348, 0.8589, 0.6766], ["O", 0.2134, 0.3161, 0.8888], ["O", 0.0555, 0.475, 0.725], ["O", 0.8453, 0.3464, 0.7695], ["O", 0.0911, 0.1103, 0.7169], ["O", 0.4353, 0.8213, 0.8651], ["O", 0.0637, 0.8597, 0.7098]]}, "definitions": "The barrier for holes is the channel's valence edge less the insulator's, and that for electrons is the insulator's conduction edge less the channel's. By our own rule, the glass's valence edge passes over one filled level for every 20 anions, which in oxides usually puts it 0.2 to 0.7 eV under the highest, and with nitrogen can put it further. Its conduction edge passes over up to as many empty levels that are spread over fewer than ten atoms.", "run_times": ["r²SCAN and HSE06 on the channel's crystal (8 atoms): 8 s on 16 vCPUs (Intel Xeon).", "melt, quench and vibrations of the glass with PET-MAD, 6 runs (124 atoms): 1,257 to 6,115 s each on 4 vCPUs (AMD EPYC, Intel Xeon).", "r²SCAN relaxation of the glass in the DFT code, 6 runs (124 atoms): 129 to 330 s each on 16 vCPUs (AMD EPYC, Intel Xeon).", "levels of the glass in the DFT code, once with HSE06 and twice with dielectric-dependent PBE0, 6 runs (124 atoms): 301 to 378 s each on 16 vCPUs (AMD EPYC).", "melt and quench of the insulator on the channel with PET-MAD, 10 runs (273 atoms): 1,399 to 3,862 s each on 16 vCPUs (AMD EPYC, Intel Xeon).", "r²SCAN relaxation of the stack in the DFT code, 10 runs (369 atoms): 152 to 382 s each on 16 vCPUs (AMD EPYC, Intel Xeon)."]}